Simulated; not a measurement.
{"formula": "BaY2Se3", "space_group": "P-3m1", "property": "band gap", "method": {"name": "HSE06, without phonons or spin–orbit coupling", "program": "dft", "known_error": "In our tests HSE06 closed several narrow gaps, of up to 0.3 eV, and an optical one of 0.75 eV. A zero can also be false where the real crystal has a lower symmetry."}, "notes": ["The calculation keeps the crystal's symmetry, so it could miss a gap that needs orbitals or charges to order, or atoms to pair."], "values": {"band_gap_eV": 0.0}, "structure": {"cell": {"a": 4.183, "c": 10.638}, "sites": [["Ba", "1a", 0, 0, 0], ["Y", "2d", "1/3", "2/3", 0.3501], ["Se", "1b", 0, 0, 0.5], ["Se", "2d", "1/3", "2/3", 0.8002]], "relaxed_in": "r²SCAN+rVV10", "starting_structure": "a calculated one from the Open Quantum Materials Database"}, "ground_state": {"method": "r²SCAN+rVV10", "program": "dft", "energy_above_hull_meV_per_atom": 10, "band_gap_eV": 0.0, "magnetic_order": "none"}, "run_times": {"this_property": ["HSE06 single point with band energies (6 atoms, 144 k-points, bands at 6 k-points): 1.8 min on 16 vCPUs (Intel Xeon)."]}}